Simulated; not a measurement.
{"formula": "Bi2Sb2Te3Se3", "space_group": "R3m", "property": "Bader charges", "method": {"name": "r²SCAN+rVV10, with Bader's analysis of the density", "program": "our DFT code", "known_error": "In our tests on over 100 crystals, our DFT code's and VASP's mean charges of an element differed by 0.01 e in the median, and by about 0.3 e at most, in perchlorates, where our DFT code's match a calculation with all the electrons."}, "notes": ["Sites are numbered by element in the order of the structure's list, and are given only where an element's atoms differ by 0.05 e or more.", "A Bader charge is not an oxidation state: in a salt it's usually smaller, and in an alloy it also counts how the atoms share the space.", "Our own script averages the atoms' charges, and gives any maximum of the density on a bond between two like atoms of a non-metal or metalloid to those atoms.", "The values leave out spin–orbit coupling.", "The remaining notes are on the crystal's structure and ground state.", "The ground state's two gaps alone don't show whether spin–orbit coupling has inverted the bands.", "Without spin–orbit coupling, the gap in r²SCAN+rVV10 of a compound of Pb, Bi or Po can be far wider than the real one, as it is in PbTe and Bi₂Te₃.", "With spin–orbit coupling a gap in r²SCAN+rVV10 is usually too narrow, unless the bands are inverted, so it needn't be nearer the real one than the gap without."], "values": {"mean_charges_e": {"Bi": 0.98, "Sb": 0.74, "Te": -0.37, "Se": -0.78}, "charges_of_unlike_sites_e": {"Bi1": 1.1, "Bi2": 0.87, "Te1": -0.46, "Te2": -0.32, "Te3": -0.34, "Se1": -0.82, "Se2": -0.69, "Se3": -0.81}, "mean_basin_volumes_Å3": {"Bi": 25.1, "Sb": 24.6, "Te": 39.4, "Se": 30.8}}, "structure": {"cell": {"a": 4.212, "c": 60.521}, "sites": [["Bi", "3a", 0, 0, 0], ["Bi", "3a", 0, 0, 0.4959], ["Sb", "3a", 0, 0, 0.1018], ["Sb", "3a", 0, 0, 0.6058], ["Te", "3a", 0, 0, 0.1924], ["Te", "3a", 0, 0, 0.4069], ["Te", "3a", 0, 0, 0.9106], ["Se", "3a", 0, 0, 0.3023], ["Se", "3a", 0, 0, 0.6919], ["Se", "3a", 0, 0, 0.7984]], "relaxed_in": "r²SCAN+rVV10", "starting_structure": "a calculated one from the Materials Project"}, "ground_state": {"method": "r²SCAN+rVV10", "program": "our DFT code", "energy_above_hull_meV_per_atom": 2, "magnetic_order": "none"}, "run_times": {"this_property": ["Our DFT code, r²SCAN+rVV10 single point with Bader charges (10 atoms, 169 k-points): 50 s on 4 vCPUs (AMD EPYC)."]}}